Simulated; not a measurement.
{"formula": "BiMgIO6", "space_group": "P312", "property": "refractive index and optical absorption", "method": {"name": "r²SCAN by independent particles, moved to HSE06's gap, without excitons, local fields, phonons or spin–orbit coupling", "program": "dft", "known_error": "In our tests on 54 crystals with direct gaps over 1.2 eV, it missed the refractive index measured below the gap by 3% on average, while Abbe numbers were about a quarter too high, and absorption near the edge was often only half the measured."}, "notes": ["If p, d or f levels of Bi and I form a band edge, spin–orbit coupling mixes them, which can brighten a weak or forbidden transition, though not one that parity forbids, and can shrink the spread between polarisations.", "The onsets share the error of HSE06's gap. In our tests on 56 compounds of Tl, Pb or Bi, HSE06 without spin–orbit coupling missed the measured gap by 0.5 eV on average, and was usually too wide.", "Coordinates of k are in the reciprocal axes of the conventional cell.", "The remaining notes are on the crystal's structure and ground state.", "With spin–orbit coupling a gap in r²SCAN is usually too narrow, so it needn't be nearer the real one than the gap without."], "caution": "Some of these results are doubtful; see the notes after them.", "values": {"refractive_index_at_long_wavelengths": 2.09, "electronic_permittivity": 4.37, "refractive_index_at_589_nm": 2.17, "refractive_index_at_589_nm_by_polarisation": {"across c": 2.17, "along c": 2.18}, "birefringence_at_long_wavelengths": 0.015, "birefringence_at_589_nm": 0.019, "abbe_number": 16, "onset_of_direct_absorption_at_1_per_μm_eV": 3.11, "onset_above_band_gap_eV": 0.08, "onset_of_direct_absorption_at_10_per_μm_eV": 3.73, "direct_absorption_at_589_nm_per_μm": 0, "efficiency_of_an_ideal_solar_cell_0.5_μm_thick_by_direct_absorption_percent": 3.2}, "structure": {"cell": {"a": 5.225, "c": 4.936}, "sites": [["Bi", "1a", 0, 0, 0], ["Mg", "1d", "1/3", "2/3", 0.5], ["I", "1f", "2/3", "1/3", 0.5], ["O", "6l", 0.3796, 0.0252, 0.7151]], "relaxed_in": "r²SCAN", "starting_structure": "a calculated one from the Alexandria database"}, "ground_state": {"method": "r²SCAN", "program": "dft", "energy_above_hull_meV_per_atom": 0, "magnetic_order": "none"}, "notes_on_the_results": {"notes": ["Every transition is moved up by 0.74 eV, which makes the least direct gap 3.08 eV, as in HSE06. The band gap in HSE06 is 3.03 eV, and without phonons nothing is absorbed between the two.", "The transition across r²SCAN's least direct gap, at a point near k = (0.66, −0.33, 0.19), is weak: its Kane energy 2|p|²/m is 0.99 eV, as a mean over polarisations (1.5 across c and 0.00 along c). The first transition at that point whose mean Kane energy is 1 eV or more lies 1.98 eV higher.", "Some polarisation reaches 1 per μm at 3.10 eV, and at 3.49 eV all of them do, a spread of 0.39 eV. By axis, it is first reached at 3.10 eV across c and 3.49 eV along c.", "Up to 10 eV, the mean ε₂, smoothed by 0.1 eV, has peaks of 2.3 at 4.1 eV, 4.5 at 6.0 eV, 4.0 at 7.7 eV and 4.2 at 9.6 eV.", "Sunlight (AM1.5G) offers 1.7 mA/cm² above the band gap of 3.03 eV, of which a film 500 nm thick on a mirror, with no reflection at its front, absorbs 1.3. With only the radiative loss of a perfect absorber with that gap, a film's efficiency would be 3.2%.", "Spin–orbit coupling, which is left out, narrows the least direct gap by 0.59 eV, and may move the onsets by as much. The Abbe number would be lower, with the edge so near to blue light. A solar cell's efficiency could be far from this one.", "The remaining notes are on the crystal's structure and ground state.", "Without spin–orbit coupling, a wide gap in r²SCAN of an oxide of Bi is typically within about 10% of the measured edge of absorption."]}, "run_times": {"this_property": ["HSE06 single point with band energies (9 atoms, 96 k-points, bands at 3 k-points): 14 s on 16 vCPUs (AMD EPYC).", "r²SCAN single point with independent-particle optics (9 atoms, 150 k-points, 66 bands, k·p interpolation between the k-points): 22 s on 4 vCPUs (AMD EPYC).", "r²SCAN single point with independent-particle optics (9 atoms, 150 k-points, 1 k-point for the optics, 14 empty bands): 10 s on 4 vCPUs (AMD EPYC).", "Together these used 5.9 vCPU-minutes."]}}